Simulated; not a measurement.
{"property": "binding energies and charge levels of a defect pair", "host": "monoclinic HfO₂", "formula": "HfO2", "space_group": "P2_1/c", "defect": "Al on a site of Hf next to F on a site of O", "symbol": "Al_Hf–F_O", "method": "The defects' values and the gaps are calculated by DFT, and not measured. The main ones are the hybrid HSE06's, with PBE0's and r²SCAN's beside them where those were obtained. The program is the DFT code, a plane-wave PAW code, at 420 eV, with one mean-value k-point in each supercell. In every functional the cell is held at r²SCAN's lattice, and the host's sites and the distances between them are r²SCAN's. At each charge r²SCAN relaxed many starts in the small cell (sites, bonds made or broken, spins and random moves), and the best of those in the main cell. HSE06 then relaxed the best few at the charges that might be stable, with further starts where a carrier might settle on one atom. PBE0, whose gap is wider, relaxed HSE06's lowest states again. Charged cells have Kumagai and Oba's correction (Phys. Rev. B 89, 195205), by our own code, with the static permittivity. Band edges are the perfect crystal's in the same functional, a hybrid's from a coarse mesh plus r²SCAN's change to a fine one, and they aren't shifted to the measured gap. As a check of the size, r²SCAN's lowest structures were relaxed again in the large cell. There is no spin–orbit coupling, dispersion term or vibrational energy. Each run's spin is collinear and fixed. Open shells with no net spin were tried only on dangling bonds in a covalent crystal, or where some moments had turned over by themselves. Holes on separate anions were mostly tried only with parallel spins, so their net spin is undecided.", "known_error": "Against 60 measured levels of pairs, most of them in Si and none a deep one in an oxide, this method's HSE06 missed by 0.09 eV on average and by at most 0.42, so close levels or spins may be in the wrong order, and 14 of the 60 came out metastable or at or beyond a band's edge. Against 18 measured binding energies HSE06 missed by 0.21 eV on average and by at most 0.74, nearly always binding too strongly. Other functionals' values weren't checked against measurements. Levels in wide-gap oxides and nitrides are probably less sure, since they move with the share of exact exchange. The large cell moved about 95% of r²SCAN's levels and bindings by 0.09 eV or less, though it tends to move a layered host's further. Searching 61 defects again, with three times the random moves, found a lower state in HSE06 for 5 of them, by 0.2 to 0.5 eV, and at 7 of 183 stable charges.", "definitions": "The two parts are nearest neighbours of their kinds of site, and an interstitial lies beside its partner or on an atom beside it. A binding energy is the separate parts' energy less the pair's, so it's positive where they attract. At a fixed charge the parts share it in the cheapest way that their counted states allow, which may leave a hole (h⁺) or an electron (e⁻) to the crystal. At a given Fermi level each has its own stable charge, and electrons come and go at that level. A neutral defect is the lowest of its neutral state and its charged ones with their carriers given to the crystal, at the band's edge or self-trapped. Each charge has the lowest sites, shape and spin that were found for it, so a level may join states on unlike sites. Levels are thermodynamic. Stable charges, structures and unlabelled values are HSE06's. A level at or just beyond an edge is of a localised state, and may lie inside the real gap, above all where HSE06's is too narrow. Another functional's values are for the same charges, from its own valence band, and may lie outside its own gap. They're left out where no such state was obtained in it, or its lowest isn't counted. A state isn't counted if a carrier has over 30% of its weight spread on the far half of the atoms, so shallow, hydrogen-like levels are missing, and such a donor or acceptor shows as charged across the gap. Nor is one in which the host breaks down at an extreme charge, by joining its anions with more holes than the parts bring or by further atoms leaving their sites, though most that have a milder charge's shape do count, as do most pairs with v_O at +2. Such states weren't searched in full. A state's energy is its cell's less the perfect cell's, with its electrons exchanged at the valence band's top and no reservoir for its atoms. Its nearest atoms are in Å from its middle. An atom's moment is the spin in its share of the cell, which can be a neighbour's dangling bond's. A small v is a vacancy.", "notes_with_values_in_HSE06_unless_they_name_another_method": ["Some of these results are doubtful; see the notes after them."], "band_gap_eV": {"HSE06": 5.69, "PBE0": 6.45, "r2SCAN": 4.59}, "binding_energies": {"at_fixed_charge": [{"reaction": "Al_Hf(+1) + F_O(+1) → Al_Hf–F_O(+2)", "binding_eV": {"HSE06": -0.03, "PBE0": -0.03}}, {"reaction": "Al_Hf(0) + F_O(+1) → Al_Hf–F_O(+1)", "binding_eV": {"HSE06": 0.21, "PBE0": 0.21, "r2SCAN": 0.21, "r2SCAN_in_the_large_cell": 0.2}}, {"reaction": "Al_Hf(-1) + F_O(+1) → Al_Hf–F_O(0)", "binding_eV": {"HSE06": 0.68, "PBE0": 0.68, "r2SCAN": 0.63, "r2SCAN_in_the_large_cell": 0.62}}], "by_fermi_level_in_HSE06": [{"fermi_level": "the host's own trapped hole's", "reaction": "Al_Hf(+1) + F_O(+1) → Al_Hf–F_O(+2)", "doubt": "Undecided, since in HSE06 it would move by -0.4 eV with the rearranged states that aren't counted.", "binding_eV": {"HSE06": -0.03}}, {"fermi_level": "mid-gap", "reaction": "Al_Hf(-1) + F_O(+1) → Al_Hf–F_O(0)", "binding_eV": {"HSE06": 0.68}}, {"fermi_level": "the conduction band's bottom", "reaction": "Al_Hf(-1) + F_O(-1) → Al_Hf–F_O(0) + 2 e⁻", "binding_eV": {"HSE06": 0.48}}], "between_neutral_defects_in_HSE06": {"binding_eV": {"HSE06": 5.36}, "with_their_carriers_in_the_crystal": []}, "further_apart_in_r2SCAN": {"charge": 0, "about": "Some pairings beyond nearest neighbours, on the nearest pair's kinds of site, each relaxed once at its spin, with no search. A negative energy means that it's bound more strongly.", "pairings": [{"sites_apart_Å": 3.57, "energy_above_the_nearest_pair_eV": {"r2SCAN": 0.49}}, {"sites_apart_Å": 3.73, "energy_above_the_nearest_pair_eV": {"r2SCAN": 0.5}}, {"sites_apart_Å": 3.92, "energy_above_the_nearest_pair_eV": {"r2SCAN": 0.46}}, {"sites_apart_Å": 4.28, "energy_above_the_nearest_pair_eV": {"r2SCAN": 0.42}}, {"sites_apart_Å": 4.52, "energy_above_the_nearest_pair_eV": {"r2SCAN": 0.46}}, {"sites_apart_Å": 4.77, "energy_above_the_nearest_pair_eV": {"r2SCAN": 0.47}}, {"sites_apart_Å": 4.87, "energy_above_the_nearest_pair_eV": {"r2SCAN": 0.41}}, {"sites_apart_Å": 4.98, "energy_above_the_nearest_pair_eV": {"r2SCAN": 0.45}}]}}, "stable_charges_in_HSE06": [2, 1, 0], "charge_transition_levels": [{"transition": "(+2/+1)", "above_valence_band_eV": {"HSE06": 0.23, "PBE0": 0.62}, "below_conduction_band_in_HSE06_eV": 5.45}, {"transition": "(+1/0)", "above_valence_band_eV": {"HSE06": 0.38, "PBE0": 0.76, "r2SCAN": -0.23, "r2SCAN_in_the_large_cell": -0.23}, "below_conduction_band_in_HSE06_eV": 5.31}], "parts_alone": {"Al_Hf": {"stable_charges_in_HSE06": [1, 0, -1], "charge_transition_levels": [{"transition": "(+1/0)", "above_valence_band_eV": {"HSE06": 0.48, "PBE0": 0.86}, "below_conduction_band_in_HSE06_eV": 5.21}, {"transition": "(0/-1)", "above_valence_band_eV": {"HSE06": 0.84, "PBE0": 1.22, "r2SCAN": 0.19, "r2SCAN_in_the_large_cell": 0.19}, "below_conduction_band_in_HSE06_eV": 4.85}]}, "F_O": {"stable_charges_in_HSE06": [1, 0, -1], "charge_transition_levels": [{"transition": "(+1/0)", "above_valence_band_eV": {"HSE06": 5.53, "PBE0": 5.93}, "below_conduction_band_in_HSE06_eV": 0.16}, {"transition": "(0/-1)", "above_valence_band_eV": {"HSE06": 5.65, "PBE0": 6.05}, "below_conduction_band_in_HSE06_eV": 0.04}]}}, "states": [{"method": "HSE06", "charge": 2, "stable_for_fermi_levels_eV": [0.0, 0.23], "net_spin_μB": 2, "structure": "One Al lies 0.36 Å from a 7-fold site of Hf, with 5 O at 1.83 to 2.05 Å and 1 F at 2.19 Å. One F lies on a 3-fold site of O, with 2 Hf at 2.11 to 2.15 Å, 1 Al at 2.19 Å and 4 O at 2.43 to 2.73 Å. Those two atoms are 2.19 Å apart. Its largest moments, in μB, are 0.90 on O and 0.76 on O.", "energy_eV": {"HSE06": 14944.595}, "of_which_Kumagai_Oba_correction_eV": -0.11, "nearest_atoms": ["Al -0.40 -0.47 -0.90", "F 0.40 0.47 0.90", "O 1.26 -1.21 -0.73", "O -1.08 -1.37 -2.40", "O -1.40 -1.70 0.14", "O -1.70 0.87 -0.24", "O 0.58 1.11 -1.75", "Hf 2.18 -0.66 1.12", "Hf -0.86 2.07 1.56", "O -0.08 1.33 3.40", "O 0.91 -2.08 1.84", "O 0.90 3.05 1.80", "O -1.72 1.04 -2.91", "O 2.73 0.85 2.51", "O 3.13 0.95 -0.10"], "next_state_found": {"method": "HSE06", "higher_by_eV": {"HSE06": 0.27}, "net_spin_μB": 2, "structure": "One Al lies 0.32 Å from a 7-fold site of Hf, with 5 O at 1.84 to 2.02 Å and 1 F at 2.30 Å. One F lies on a 3-fold site of O, with 2 Hf at 2.10 to 2.13 Å, 1 Al at 2.30 Å and 4 O at 2.44 to 2.71 Å. Those two atoms are 2.30 Å apart. Its largest moments, in μB, are 0.85 on O and 0.73 on O."}}, {"method": "HSE06", "charge": 1, "stable_for_fermi_levels_eV": [0.23, 0.38], "net_spin_μB": 1, "structure": "One Al lies 0.47 Å from a 7-fold site of Hf, with 5 O at 1.84 to 1.99 Å and 1 F at 2.34 Å. One F lies on a 3-fold site of O, with 2 Hf at 2.21 to 2.22 Å, 1 Al at 2.34 Å and 6 O at 2.59 to 2.84 Å. Those two atoms are 2.34 Å apart. Its largest moments, in μB, are 0.71 on O and 0.18 on O.", "energy_eV": {"HSE06": 14944.828}, "of_which_Kumagai_Oba_correction_eV": -0.134, "nearest_atoms": ["Al -0.56 -0.87 0.54", "F 0.56 0.87 -0.54", "O 1.10 -1.67 0.48", "O -1.59 -2.15 1.42", "O 0.19 0.02 2.03", "O -1.26 -1.68 -1.07", "O -2.00 0.42 1.01", "Hf 2.42 2.03 -0.25", "Hf -0.10 1.63 -2.52", "O 1.60 2.65 -2.11", "O -1.81 0.58 -1.64", "O 1.06 0.10 -3.15", "O 1.16 3.45 0.47", "O -1.17 3.09 -1.23", "O 2.99 0.54 1.13"], "next_state_found": {"method": "HSE06", "higher_by_eV": {"HSE06": 0.05}, "net_spin_μB": 1, "structure": "One Al lies 0.32 Å from a 7-fold site of Hf, with 5 O at 1.90 to 2.10 Å and 1 F at 1.94 Å. One F lies on a 3-fold site of O, with 1 Al at 1.94 Å, 2 Hf at 2.21 to 2.29 Å and 8 O at 2.44 to 2.81 Å. Those two atoms are 1.94 Å apart. Its largest moments, in μB, are 0.87 on O."}}, {"method": "HSE06", "charge": 0, "stable_for_fermi_levels_eV": [0.38, 5.69], "net_spin_μB": 0, "structure": "One Al lies 0.47 Å from a 7-fold site of Hf, with 5 O at 1.84 to 2.02 Å and 1 F at 2.37 Å. One F lies on a 3-fold site of O, with 2 Hf at 2.16 to 2.24 Å, 1 Al at 2.37 Å and 5 O at 2.57 to 2.79 Å. Those two atoms are 2.37 Å apart.", "energy_eV": {"HSE06": 14945.204}, "of_which_Kumagai_Oba_correction_eV": 0, "nearest_atoms": ["Al -0.59 -0.89 0.52", "F 0.59 0.89 -0.52", "O 1.08 -1.67 0.49", "O -1.62 -2.14 1.44", "O 0.17 0.03 2.01", "O -1.23 -1.87 -1.08", "O -2.04 0.41 1.05", "Hf 2.39 2.06 -0.24", "Hf -0.18 1.61 -2.50", "O 1.57 2.67 -2.09", "O -1.75 0.64 -1.62", "O 1.04 0.11 -3.14", "O 1.14 3.48 0.48", "O 2.97 0.56 1.15", "O -1.19 3.16 -1.23", "O 3.40 0.49 -1.45"], "next_state_found": {"method": "HSE06", "higher_by_eV": {"HSE06": 0.25}, "net_spin_μB": 0, "structure": "One Al lies on a 7-fold site of Hf, with 5 O at 1.93 to 2.11 Å and 1 F at 1.95 Å. One F lies on a 3-fold site of O, with 1 Al at 1.95 Å, 2 Hf at 2.21 to 2.28 Å and 8 O at 2.46 to 2.83 Å. Those two atoms are 1.95 Å apart."}}, {"method": "HSE06", "charge": -1, "stable_for_fermi_levels_eV": null, "net_spin_μB": 1, "structure": "One Al lies 0.45 Å from a 7-fold site of Hf, with 5 O at 1.84 to 2.01 Å and 1 F at 2.36 Å. One F lies on a 3-fold site of O, with 2 Hf at 2.21 to 2.24 Å, 1 Al at 2.36 Å and 6 O at 2.57 to 2.81 Å. Those two atoms are 2.36 Å apart. Its largest moments, in μB, are 0.27 on Hf.", "energy_eV": {"HSE06": 14950.915}, "of_which_Kumagai_Oba_correction_eV": 0.283}, {"method": "HSE06", "charge": -2, "stable_for_fermi_levels_eV": null, "net_spin_μB": 0, "structure": "One Al lies 0.35 Å from a 7-fold site of Hf, with 5 O at 1.85 to 2.03 Å and 1 F at 2.01 Å. One F lies 0.31 Å from a 3-fold site of O, with 1 Al at 2.01 Å, 2 Hf at 2.24 to 2.57 Å and 6 O at 2.51 to 2.90 Å. Those two atoms are 2.01 Å apart.", "energy_eV": {"HSE06": 14956.7}, "of_which_Kumagai_Oba_correction_eV": 0.742}, {"method": "HSE06", "charge": -3, "stable_for_fermi_levels_eV": null, "net_spin_μB": 1, "structure": "One F lies on a 3-fold site of O, with 2 Hf at 2.08 to 2.13 Å, 4 O at 2.41 to 2.69 Å and 1 Al at 2.53 Å. One Al lies on a 7-fold site of Hf, with 5 O at 1.84 to 2.18 Å. Those two atoms are 2.53 Å apart. Its largest moments, in μB, are 0.25 on Hf.", "energy_eV": {"HSE06": 14962.748}, "of_which_Kumagai_Oba_correction_eV": 1.367}, {"method": "HSE06", "charge": -4, "stable_for_fermi_levels_eV": null, "net_spin_μB": 0, "structure": "One F lies on a 3-fold site of O, with 2 Hf at 2.12 Å, 6 O at 2.42 to 2.75 Å and 1 Al at 2.55 Å. One Al lies on a 7-fold site of Hf, with 5 O at 1.84 to 2.14 Å. Those two atoms are 2.55 Å apart.", "energy_eV": {"HSE06": 14968.747}, "of_which_Kumagai_Oba_correction_eV": 2.066}], "search": {"charges_tried": [-6, -5, -4, -3, -2, -1, 0, 1, 2], "r2SCAN_relaxations_in_the_small_cell": 589, "r2SCAN_relaxations_in_the_main_cell": 52, "HSE06_relaxations": 24}, "host_crystal": {"lattice": "relaxed in r²SCAN", "primitive_cell_Å": ["5.1140 0.0000 -0.0063", "0.0000 5.1815 0.0000", "-0.8642 0.0000 5.2243"], "atoms_Å": ["Hf 0.8923 0.2168 1.5230", "Hf 3.3574 4.9648 3.6950", "Hf 3.7896 2.8075 1.0828", "Hf 0.4602 2.3740 4.1351", "O -0.1845 3.8465 2.7241", "O 4.4343 1.3350 2.4938", "O 4.0022 1.2557 5.1060", "O 0.2476 3.9258 0.1120", "O 1.6318 0.8613 3.4243", "O 2.6180 4.3202 1.7937", "O 2.1859 3.4521 4.4058", "O 2.0639 1.7294 0.8121"], "static_permittivity_in_r2SCAN_xx_yy_zz": [19.8, 18.3, 15.0], "supercells": {"small": {"atoms": 96, "nearest_image_Å": 10.6}, "main": {"atoms": 144, "nearest_image_Å": 12.4, "matrix": [[-1, 2, -1], [1, 2, 1], [2, -1, -1]], "k_point": [0.23, -0.23, -0.208]}, "large": {"atoms": 288, "nearest_image_Å": 15.9}}}, "notes_on_the_results": {"notes_with_values_in_HSE06_unless_they_name_another_method": ["Al_Hf–F_O(+2) has a state in which atoms of the host have joined or left their sites to take the further holes, which isn't counted. It would lie under the less positive charges for a Fermi level below 0.80 eV. The state that is given lies 1.00 eV above it.", "Al_Hf(+1) has a state in which atoms of the host have joined or left their sites to take the further holes, which isn't counted. It would lie under the less positive charges for a Fermi level below 1.15 eV. The state that is given lies 0.98 eV above it.", "Al_Hf(+2) has a state in which atoms of the host have joined or left their sites to take the further holes, which isn't counted. It would lie under the less positive charges for a Fermi level below 0.94 eV.", "As the cell gives it, F_O would also take the charge -2 within 0.3 eV of the conduction band. That isn't counted, as those electrons may be the host's own, and so may those of any level as near to that band.", "In HSE06 the host traps a hole by itself, 0.10 eV from the band's edge, so a further one that a defect holds no more than 0.05 eV deeper isn't counted."]}, "run_times": ["search of many r²SCAN relaxations, four at a time, in the small cell, 12 runs (96 atoms): 1,937 to 6,808 s each on 16 vCPUs (AMD EPYC).", "r²SCAN relaxation, in the main cell, 61 runs: 79 to 780 s each on 8 vCPUs (AMD EPYC, Intel Xeon).", "HSE06 band edges, in the primitive cell (12 atoms): 17 s on 32 vCPUs (AMD EPYC).", "r²SCAN band edges, in the primitive cell, 2 runs (12 atoms): 8 to 42 s each on 32 vCPUs (AMD EPYC).", "HSE06 relaxation, in the main cell, 25 runs: 7 to 35 s each on one H100.", "r²SCAN relaxation, in the large cell: 94 s on 32 vCPUs (AMD EPYC).", "r²SCAN relaxation, in the large cell, 4 runs: 6 to 14 s each on one H100.", "PBE0 relaxation, in the main cell, 6 runs: 6 to 20 s each on one H100.", "PBE0 band edges, in the primitive cell (12 atoms): 15 s on 32 vCPUs (AMD EPYC)."]}